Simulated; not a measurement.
{"property": "adsorption energy", "adsorbate": "SiH4", "adsorbate_name": "silane", "adsorbate_formula": "H4Si", "surface": "bare Ru(10-10)", "series": ["Adsorption of the hydrides of Si, P, S and Cl on bare Ru(10-10), changing the element", "Adsorption of the chlorosilanes on bare Ru(10-10), changing the number of Cl"], "definition": "The energy of the slab with one adsorbate, less those of the relaxed clean slab and the free adsorbate, so that a negative one means binding. It has no zero-point, thermal or spin–orbit term.", "method": "Plane-wave PAW DFT, with a dipole correction and Gaussian smearing of 0.2 eV, extrapolated to none. r²SCAN+rVV10 relaxed the slabs at a cutoff of 570 eV with a Γ-centred 3×3 mesh. rev-vdW-DF2, vdW-DF2 and RPBE each relaxed the lowest structure and its references again, with no search of its own (so a looser form may be lower in it) and with the slab scaled to its own lattice, at 510 eV (570 for vdW-DF2). The free adsorbate is in a box, at Γ with 0.01 eV of smearing. The DFT code's cutoffs are the middle of a smooth edge, and its single points have its search for lower electronic states. The slab's runs have no spin, though r²SCAN+rVV10 would lower the clean one's free energy at this smearing by 0.22 eV by making it magnetic, which is probably an artefact.", "slab": "The slab was cut from the bulk crystal, with 8 atomic layers. The lowest 4 are held at the bulk's places. Its cell has 64 Ru, and one adsorbate on one side, which is 1.09 per nm².", "search": "The learned potential PET-MAD with D3 and another learned potential proposed poses from 208 starts and 48 further moves. DFT took a few steps in 7 trials, and went on to relax 4. The search was for the whole molecule, and didn't look for its reactions, whose products may lie much lower. Starts were put in contact, so a barrier may lie between the gas and a structure here.", "known_errors": "Against 21 measured energies of atoms, CH₃, CO and NO on late transition metals, most at a higher coverage than ours, r²SCAN+rVV10 failed our check. It missed them by 0.55 eV on average (23% of their mean), always binding too strongly, and changes between like cases by 0.14 eV (38%). The other methods' errors in the energies were 20% in rev-vdW-DF2, 8% in vdW-DF2 and 8% in RPBE. For CO and NO alone r²SCAN+rVV10's error was 51%, and it put CO on another site on 4 of 5 metals where it is measured on top. None of those adsorbates had Si. Against the RPA on its own structures, on Cu, Ru, Mo and TiN, r²SCAN+rVV10 bound molecules more strongly by 0.42 eV on average (44%, in 38 cases), and atoms and radicals by 0.45 eV (12%, in 17). rev-vdW-DF2 did so by 21% and 13%. In 70 random cases, two searches that were at least as thorough as this one differed by over 0.05 eV in five (by up to 1.2 eV, or about 50%), and in a sixth only one of them found a minimum with the molecule whole. So a lower structure is missed in a few per cent or more. In 25 cases, 1.3 to 2 times the area moved the energy by 0.02 eV on average (1%), and 0.19 at most. On ten metallic faces two more held layers moved CO's and O's energies by 0.06 eV on average (2%), and by 0.13 at most.", "outcome": "No start stayed whole when DFT relaxed it, even one that began with no bond to the surface, so there is no value for the whole adsorbate. The rest is for the lowest product of those starts or of the same at other sites, which needn't be the lowest that there is.", "energy_of_that_product_eV": {"r²SCAN+rVV10": -4.21, "rev-vdW-DF2": -3.8, "vdW-DF2": -2.03, "RPBE": -3.01}, "agreement": "The 4 functionals agree on the sign. They span 2.18 eV, or 52% of r²SCAN+rVV10's value.", "in_r²SCAN+rVV10": {"geometry": {"about": "A bond here is a distance within 0.4 Å of the sum of two covalent radii, or 0.3 Å with H.", "binding": "It is split into SiH (bonded to the surface's Ru) and 3 × H (bonded to the surface's Ru). Within the adsorbate 3 Si–H bonds opened.", "bonds_to_the_surface": {"adsorbate Si (which had bonds to 4 H) to surface Ru": {"ang": [2.42, 2.43, 2.44, 2.44], "bond_index_ICOBI": [0.49, 0.47, 0.53, 0.53]}, "adsorbate H (which had bonds to 1 Si) to surface Ru": {"ang": [1.83, 1.84, 1.85, 1.86, 1.87, 1.88, 1.99, 2.05, 2.05], "bond_index_ICOBI": [0.27, 0.27, 0.26, 0.26, 0.25, 0.24, 0.18, 0.15, 0.15]}}, "height_of_its_lowest_Si_over_the_outermost_Ru_ang": 1.26, "its_most_changed_bonds_free_and_adsorbed_ang": {"Si–H": [[1.481, 1.491]]}, "largest_move_in_the_slab_but_for_H_ang": {"Ru": 0.08}, "shortest_distance_to_its_periodic_images_ang": 3.64}, "rVV10's_term_within_the_whole_eV": -0.37, "bader_charges_e": {"net_on_the_adsorbate's_atoms": -0.41, "at_its_closest_bonds_before_and_after": {"adsorbate Si (which had bonds to 4 H)": [2.77, 1.06], "adsorbate H (which had bonds to 1 Si)": [-0.69, -0.27], "surface Ru": [-0.02, -0.11]}}, "dipole_of_the_free_adsorbate_debye": 0.0, "work_function_clean_and_covered_eV": [4.83, 4.87], "d_band_centre_of_the_clean_site_from_the_fermi_level_eV": {"Ru": -1.82}, "other_relaxed_structures": [{"binding": "It is split into SiH (bonded to the surface's Ru) and 3 × H (bonded to the surface's Ru). Within the adsorbate 3 Si–H bonds opened.", "energy_from_the_same_zero_eV": -3.87}], "structure": {"about": "In Å, from the slab's nearest atom, with z along the outward normal.", "cell_ang": [[10.788, 0.0, 0.0], [-5.394, 8.504, 0.0], [0.0, 0.0, 25.0]], "adsorbate": ["Si 0.01 2.13 1.21", "H -1.34 5.17 0.84", "H 0.01 2.15 2.70", "H 1.34 -0.90 0.87", "H -1.34 -0.89 0.87"], "nearest_atoms_of_the_slab": ["Ru 0.00 0.00 0.00", "Ru -0.01 4.23 -0.04", "Ru 2.71 -0.02 -0.04", "Ru -2.72 -0.02 -0.04", "Ru -2.71 4.23 -0.04", "Ru -1.34 6.36 -0.75", "Ru -1.35 -2.15 -0.75", "Ru 1.34 -2.15 -0.75", "Ru 1.41 2.11 -0.76", "Ru -1.41 2.10 -0.76", "Ru -1.36 4.22 -2.28", "Ru -1.37 -0.01 -2.29", "Ru 1.37 -0.01 -2.29", "Ru 1.35 6.35 -0.76", "Ru 2.71 4.25 -0.07", "Ru 0.00 8.48 -0.08", "Ru -0.01 -4.28 -0.08"]}}, "as_the_other_functionals_relaxed_it": {"rev-vdW-DF2": {"lattice_longer_by_percent": 0.5, "bond_from_its_Si_to_Ru_ang": 2.43}, "vdW-DF2": {"lattice_longer_by_percent": 3.6, "bond_from_its_Si_to_Ru_ang": 2.47}, "RPBE": {"lattice_longer_by_percent": 1.4, "bond_from_its_Si_to_Ru_ang": 2.44}}, "orbital_levels_from_the_vacuum_eV": {"about": "An empty level within 1.2 eV of the vacuum is left out.", "r²SCAN+rVV10": {"free_adsorbate": {"highest_filled": -8.83}}}, "runs_below": "They are those on the slab with its adsorbate, and any that ran out of memory. The references' had like inputs, and are left out with their warnings. The first steps were stopped after six on purpose, which the DFT code can call a failure.", "run_times": ["relaxations with a learned potential, and not DFT (69 atoms): 17 s on one shared H100.", "search for poses with the learned potential PET-MAD-S 1.6.0 and D3 (69 atoms): 1,025 s on 16 vCPUs (AMD EPYC).", "r²SCAN+rVV10 first steps from several poses in the DFT code, 2 runs (69 atoms): 630 to 1,242 s each on 8 vCPUs (AMD EPYC).", "r²SCAN+rVV10 relaxation, 3 runs (69 atoms): 610 to 1,271 s each on 8 vCPUs (AMD EPYC, Intel Xeon).", "r²SCAN+rVV10 single point, 2 runs (69 atoms): 300 to 503 s each on 8 vCPUs (AMD EPYC).", "rev-vdW-DF2 relaxation (69 atoms): 201 s on 8 vCPUs (AMD EPYC).", "rev-vdW-DF2 single point (69 atoms): 83 s on 8 vCPUs (AMD EPYC).", "vdW-DF2 relaxation (69 atoms): 440 s on 8 vCPUs (AMD EPYC).", "vdW-DF2 single point (69 atoms): 141 s on 8 vCPUs (AMD EPYC).", "RPBE relaxation (69 atoms): 179 s on 8 vCPUs (AMD EPYC).", "RPBE single point (69 atoms): 106 s on 8 vCPUs (AMD EPYC)."]}